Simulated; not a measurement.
{"formula": "Cu2HgSiTeS3", "space_group": "Cm", "property": "doping limits", "method": {"name": "r²SCAN supercells of the charged native defects, at one k-point, corrected for their size, and set against HSE06's band edges", "program": "VASP 6.6.1, with our DFT code for the band edges and the permittivity, and pydefect 0.10.1 for the correction", "known_error": "Where two crystals' limits differed by 0.75 eV or more, the one with the lower value had reached the higher measured carrier density in 26 of 26 p-type pairs, mostly against three oxides, and 36 of 47 n-type ones, and in wide gaps the limits can be too hopeful by 0.7 eV or more."}, "notes": ["A limit is the Fermi level at which the first of these native defects costs nothing, and says nothing of whether a dopant dissolves or is shallow.", "The remaining notes are on the crystal's structure and ground state.", "r²SCAN puts Cu's and Ag's filled d levels too high, so such a compound's gap is typically 0.6 to 1.1 eV too narrow, and can close."], "values": {"host_band_gap_eV": 1.21, "p_type_limit_above_valence_band_eV": -0.02, "n_type_limit_below_conduction_band_eV": 0.57, "growth_for_these_limits": "the best for each doping"}, "structure": {"cell": {"a": 8.026, "b": 7.975, "c": 6.559, "beta": 125.86}, "sites": [["Cu", "4b", 0, 0.2242, 0], ["Hg", "2a", 0.4974, 0, 0.4831], ["Si", "2a", 0.9566, 0, 0.454], ["Te", "2a", 0.341, 0, 0.7563], ["S", "2a", 0.8876, 0, 0.7272], ["S", "4b", 0.348, 0.2834, 0.2122]], "relaxed_in": "r²SCAN", "starting_structure": "a calculated one from the Open Quantum Materials Database"}, "ground_state": {"method": "r²SCAN", "program": "our DFT code", "energy_above_hull_meV_per_atom": 91, "magnetic_order": "none"}, "notes_on_the_results": {"notes": ["The limits are from vacancies of Cu, Hg, Si, Te and S; the vacancy of a whole SiTeS₃ ion; interstitial Cu, Hg, Si, Te and S; the antisites S on Cu, S on Hg, S on Si, Te on Cu, Te on Hg, Te on Si, Cu on S, Cu on Te, Hg on S, Hg on Te, Hg on Cu, Si on Cu, Si on Hg, Cu on Hg, Cu on Si, Si on S and Si on Te. Net charges are in brackets, with any spin. With its electrons paired, each is taken at its usual charges, or, if it has none, at growing charges of both signs, up to one that is too great for it, and beyond 4 only as far as its ions' full charges lead. Unpaired electrons are tried where one of those states has a level for them. A listed state needn't be the defect's stable one anywhere in the gap, and at a high charge may include carriers that the host traps beside it. No molecular ion was calculated as an interstitial. The supercell has 48 atoms, and its images lie 10.3 Å apart. There, at one mean-value k-point, away from Γ, VASP relaxed 123 defect structures with PBEsol, and then, with r²SCAN, each defect's best at each charge that it held. A relaxation stops, often at its first step in the second functional, once it is predicted to gain under 4 meV more in the first or 8 meV in the second, and that gain is counted. One that runs out of steps may have up to 50 meV left. The size correction (after Kumagai and Oba) uses a static permittivity of 12 to 21 by axis.", "Aligned by the mean electrostatic potential, HSE06's valence-band top lies 0.58 eV below r²SCAN's, and its conduction-band bottom 0.11 eV above r²SCAN's, whose gap is 0.52 eV with the supercell's settings. These values leave out spin–orbit coupling, which hardly changes the ground state's gap. The chemical potentials are bounded by the crystal's competing phases, calculated in our DFT code with r²SCAN at 0 K. Any lower form of its own formula is ignored. These energies put the crystal 91 meV per atom above its competing phases of other formulas, so it is taken as level with them, which narrows the chemical potentials' range or fixes them. No growth is in equilibrium with so unstable a crystal. Its own atoms' chemical potentials are on average 0.09 eV higher than those that are used, and one element's may be many times that, which could shift a limit either way.", "p-type limit: −0.02 eV, counted from the valence-band top into the gap, and so inside the band. Only with the Fermi level there would Hg on S (2+) cost nothing. By HSE06's edges that is too near the edge to tell whether p-type doping is hindered. This is with chemical potentials, counted from the elements at 0 K, of −0.03 eV for Cu, −0.22 eV for Hg, −0.28 eV for Si, −0.18 eV for Te and −1.00 eV for S, in equilibrium with solid Cu₄Si from our own calculations, solid HgTe from the Materials Project, solid SiS₂ from the Materials Project, solid Cu₅Si₂S₇ (structure by analogy) and solid Cu₃SiTe₄ from Alexandria. The limit depends on how stable solid Cu₄Si, solid Cu₅Si₂S₇ and solid Cu₃SiTe₄ really are, for which only a predicted structure was used.", "In that growth, with the Fermi level at the valence-band top, the formation energies, in the order in which the donors would pin it, are 0.04 eV for Hg on S (2+), 0.14 eV for Si on Hg (2+), 0.08 eV for interstitial Cu (+), 0.42 eV for Si on Cu (3+), 0.42 eV for Hg on Te (2+), 0.24 eV for Hg on Cu (+), 1.11 eV for interstitial Si (4+), 0.65 eV for the S vacancy (2+), 1.69 eV for the SiTeS₃ vacancy (4+), 1.07 eV for the Te vacancy (2+), 1.17 eV for interstitial Hg (2+), 0.65 eV for Cu on S (+), 0.69 eV for Te on Hg (+, spin 1/2), 0.75 eV for Hg on S (+, spin 1/2), 2.81 eV for Te on Cu (3+), 1.14 eV for Si on Hg (+, spin 1/2), 1.42 eV for Te on Cu (+), 1.46 eV for Hg on Te (+, spin 1/2), 3.21 eV for S on Si (2+), 3.37 eV for Te on Cu (2+, spin 1/2), 1.84 eV for interstitial Hg (+, spin 1/2), 2.36 eV for Te on Si (+, spin 1/2), 2.49 eV for Cu on Te (+), 3.55 eV for S on Cu (+) and 3.56 eV for S on Si (+, spin 1/2). Where a defect costs more at a greater charge, by these energies it never takes that charge with the Fermi level in the gap. For interstitial Si (3+) there is only a rough estimate from PBEsol, by which it would pin the Fermi level later. Hg on S (2+) has 1 Si at 2.62 Å, 2 Cu at 2.80 Å and 1 Hg at 3.09 Å, where S had 1 Si at 2.15 Å, 2 Cu at 2.33 Å and 1 Hg at 2.68 Å, and lies 0.3 Å off the site.", "n-type limit: 0.57 eV, counted from the conduction-band bottom into the gap. With the Fermi level there, Cu on Hg (−) costs nothing. This is with chemical potentials, counted from the elements at 0 K, of −0.03 eV for Cu, 0.00 eV for Hg, −0.28 eV for Si, −0.40 eV for Te and −1.00 eV for S, in equilibrium with elemental Hg, solid Cu₄Si from our own calculations, solid HgTe from the Materials Project, solid SiS₂ from the Materials Project and solid Cu₅Si₂S₇ (structure by analogy). The limit depends on how stable solid Cu₄Si and solid Cu₅Si₂S₇ really are, for which only a predicted structure was used.", "In that growth, with the Fermi level at the conduction-band bottom, the formation energies, in the order in which the acceptors would pin it, are −0.57 eV for Cu on Hg (−), −0.32 eV for the Cu vacancy (−), −0.47 eV for the Hg vacancy (2−), 0.84 eV for Cu on Si (3−), 0.57 eV for Cu on Si (2−, spin 1/2), 0.83 eV for the S vacancy (2−), 0.45 eV for the Te vacancy (−, spin 1/2), 0.95 eV for the Te vacancy (2−), 0.50 eV for the Hg vacancy (−, spin 1/2), 1.99 eV for Hg on Te (4−), 1.57 eV for Cu on Te (3−), 2.14 eV for the Si vacancy (4−), 1.09 eV for Hg on Te (2−), 1.74 eV for the Si vacancy (3−, spin 1/2), 1.75 eV for Cu on S (3−), 0.61 eV for the S vacancy (−, spin 1/2), 1.27 eV for Cu on S (2−, spin 1/2), 1.29 eV for Si on Te (2−), 2.71 eV for Hg on S (4−), 1.41 eV for Cu on Te (2−, spin 1/2), 2.45 eV for Hg on Te (3−, spin 1/2), 1.69 eV for Si on S (2−), 1.75 eV for Hg on S (2−), 1.05 eV for Si on Te (−, spin 1/2), 1.21 eV for Hg on Te (−, spin 1/2), 1.23 eV for Cu on S (−), 1.25 eV for Cu on Te (−), 1.28 eV for Hg on S (−, spin 1/2), 1.59 eV for Si on S (−, spin 1/2), 3.40 eV for interstitial S (2−), 3.69 eV for interstitial Te (2−), 3.26 eV for interstitial Te (−, spin 1/2) and 3.28 eV for interstitial S (−, spin 1/2). Where a defect costs more at a greater charge, by these energies it never takes that charge with the Fermi level in the gap. For a lower form of interstitial S (2−) and a lower form of Hg on S (4−) there is only a rough estimate from PBEsol, by which each would pin the Fermi level later. Cu on Hg (−) has 3 S at 2.32 to 2.48 Å and 1 Te at 2.59 Å, where Hg had 3 S at 2.55 to 2.68 Å and 1 Te at 2.72 Å.", "The Te vacancy (+), S on Cu (3+), S on Cu (2+), S on Hg (4+), S on Hg (2+), S on Hg (3+), S on Hg (+), Te on Hg (4+), Te on Hg (2+), Te on Hg (3+), Te on Si (2+), Cu on S (3+), Cu on S (2+), Cu on Te (3+), Cu on Te (2+), Hg on S (4+), Hg on S (3+), Hg on Te (4+) and Hg on Te (3+) are left out, since each doesn't hold that charge here, and takes electrons from the valence band or from distant atoms. Hg on S (3−) is left out, since it doesn't hold that charge here, and gives electrons to the conduction band or to distant atoms. Whether a defect holds a charge was tested only in PBEsol or r²SCAN, so a state that is left out might be held with the Fermi level between r²SCAN's band edge and HSE06's. The p-type limit lies beyond r²SCAN's own band edge, so such a state could pin the Fermi level sooner. A hole or an electron in a wide orbital that is made of a band's own states is taken to move with that band's edge from r²SCAN to HSE06. The formation energies above include that change, which is 1.15 eV for S on Cu (+), 1.15 eV for Te on Cu (3+), 1.73 eV for Te on Cu (2+, spin 1/2), 1.15 eV for Cu on Te (+), 0.58 eV for Hg on Te (+, spin 1/2), 0.58 eV for Si on Hg (+, spin 1/2), 0.22 eV for the Te vacancy (2−), 0.58 eV for the Hg vacancy (−, spin 1/2), 0.22 eV for interstitial Te (2−), 0.11 eV for interstitial Te (−, spin 1/2), 0.22 eV for Cu on S (3−), 0.11 eV for Cu on S (2−, spin 1/2), 0.22 eV for Hg on S (2−), 0.22 eV for Hg on S (4−), 0.11 eV for Hg on S (−, spin 1/2) and 0.58 eV for Hg on Te (3−, spin 1/2)."]}, "run_times": {"this_property": ["Our DFT code, r²SCAN single point (8 atoms, 60 k-points): 6 s on 4 vCPUs (AMD EPYC 9R45).", "Our DFT code, HSE06 single point with band energies (8 atoms, 80 k-points, bands at 2 k-points): 82 s on 16 vCPUs (Intel Xeon).", "Our DFT code, r²SCAN single point with band energies (8 atoms, 5×5×5 k-mesh, bands at 4 k-points): 12 s on 4 vCPUs (Intel Xeon).", "Our DFT code, r²SCAN DFPT Γ-point phonons, permittivity and Born charges with their ground state (8 atoms, 245 k-points, further k-points of its own for the field's response): 90 s on 16 vCPUs (AMD EPYC).", "pydefect, finite-size charge corrections, 182 runs: 2 to 3 s each on 4 vCPUs, summing to 7.4 min.", "Its runs, timed or not, include those on the perfect crystal, and any on an element, but not those behind its hull of competing phases."]}}